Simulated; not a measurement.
{"reaction": "Ca(MeCp)2 → Ca(MeCp) + MeCp", "what": "Loss of MeCp from bis(methylcyclopentadienyl)calcium as a radical, in the gas", "ligands": {"MeCp": "methylcyclopentadienyl"}, "about": "Each species is calculated as one uncharged molecule in vacuum, in its lowest form found, whatever its form in a real solid, liquid or vapour. Molecules are chosen to fill series, and some have never been made.", "series": ["Loss of MeCp from M(MeCp)2 as a radical, in the gas", "Loss of X from CaX2 as a radical, in the gas"], "method": {"program": "The DFT code, in Gaussian basis sets, with all electrons and scalar relativity (X2C).", "structures": "Shapes, conformers and spins were searched with the learned potential OrbMol-v2. The lowest few of each spin were then relaxed in PBE0-D3(BJ), which also gave the harmonic vibrations. That used x2c-TZVPPall on C and H, and the energies' basis on other atoms.", "energies": "Single points on those structures, each with a search for lower electronic states, in x2c-TZVPPall (quadruple zeta from K on) with added diffuse functions, and with no counterpoise correction. Open shells are unrestricted, and so is a singlet where that lowers it. Each species has the spin that is lowest in ωB97M-V, which is the main method. ωB97M(2) is a double hybrid.", "CCSD(T)": "On restricted Hartree–Fock orbitals, in x2c-TZVPPall, plus MP2's change on going to x2c-QZVPPall with added diffuse functions. Hf to Hg instead have cc-pwCVTZ-PP and cc-pwCVQZ-PP, with core potentials. The valence is correlated, with any shells just under it, and the rest is frozen. It isn't extrapolated to a complete basis.", "thermal_terms": "An ideal gas at 1 bar, of rigid rotors with PBE0-D3(BJ)'s unscaled harmonic vibrations. The entropy of modes under about 100 cm⁻¹ is damped by Grimme's formula. Only one conformer counts, so entropies and free energies of floppy molecules are rough. All the methods share these terms, and the spin–orbit shift.", "charges_and_bond_orders": "Intrinsic charges and spin populations come from the DFT code's own form of intrinsic atomic orbitals, and bond orders are Wiberg–Mayer indices in similar orbitals.", "spin_orbit_coupling": "Only degenerate radicals' first-order lowering is counted, from their PBE0 orbitals, or for a free atom from the DFT code's built-in PBE atom."}, "check_against_measurements": "This reaction counts as unchecked, as the check had too few cases like it. On 36 measured main-group bond enthalpies (nearly all to H, halogens or alkyls, and none of them to Ga or In), ωB97M-V is off by a mean of 10 kJ/mol (3.1%), and passes the marks that were set beforehand.", "check_of_the_search": "Of 139 random reactions that were searched again, with 2.5 times the effort and other random starts, 0 of 263 species and 2 of 32 saddles came out over 4 kJ/mol lower. The largest fall in a barrier was 41 kJ/mol (13%). The reaction enthalpies moved by a mean of 0.1 kJ/mol (0.04%). That leaves out 1 whose repeat hadn't ended.", "products_less_reactants": {"enthalpy_at_298_K_kJ_per_mol": {"ωB97M-V": 386.4, "PBE0-D3(BJ)": 367.2, "r²SCAN-D4": 365.2, "ωB97M(2)": 373.1, "CCSD(T)": 382.5}, "agreement": "The 5 values agree on its sign. They span 21 kJ/mol, or 5% of ωB97M-V's.", "its_parts_kJ_per_mol": {"ωB97M-V electronic energy": 395.8, "spin–orbit shift": 0.0, "PBE0-D3(BJ) zero-point energy": -9.4, "heating to 298 K": 0.0}, "PBE0-D3(BJ)_entropy_at_298_K_J_per_mol_K": 190, "ωB97M-V_Gibbs_energy_at_1_bar_kJ_per_mol": {"298 K": 330, "500 K": 289, "700 K": 248}, "D3(BJ)_dispersion's_part_of_PBE0's_value_kJ_per_mol": 14.5}, "the_broken_bond_in_PBE0-D3(BJ)": {"ligand": "MeCp", "binds": "by 5 of its 5 possible donor atoms", "distances_Å": {"Ca–C": [2.604, 2.604, 2.605, 2.607, 2.622]}, "sum_of_those_bonds'_orders": 0.37, "ligand's_intrinsic_charge_e": -0.95, "ligand's_Bader_charge_e": -0.75, "electronic_energy_to_part_the_unrelaxed_fragments_kJ_per_mol": 396, "their_relaxation_afterwards_kJ_per_mol": {"the rest": 0, "the ligand": -20}}, "ceilings_on_the_rate": {"method": "A rough ceiling, as no path was searched: the equilibrium constant, times the rate at which the two products would rejoin if every collision of hard spheres 5 Å across did so, and at most kT/h. A barrier to rejoining, a change of spin or the need to line up makes the real rate lower, perhaps by powers of ten. It's the forward rate alone, in the high-pressure limit, so a small molecule at a reactor's pressure can be far slower, and a surface far faster. The rates aren't checked against measurements, and an error of 10 kJ/mol changes one 8-fold at 300 °C. The methods share their entropies, whose error can be tenfold too, and isn't in the spread.", "200 °C": {"log10_of_the_rate_per_s": {"ωB97M-V": -22.8, "PBE0-D3(BJ)": -20.6, "r²SCAN-D4": -20.4, "ωB97M(2)": -21.3, "CCSD(T)": -22.3}, "spread_across_methods_in_powers_of_ten": 2.3, "in_ωB97M-V": {"set_by": "the products' parting", "ΔH_kJ_per_mol": 385, "log10_of_the_prefactor_of_exp(−ΔH/RT)_per_s": 19.7}}, "300 °C": {"log10_of_the_rate_per_s": {"ωB97M-V": -15.3, "PBE0-D3(BJ)": -13.5, "r²SCAN-D4": -13.3, "ωB97M(2)": -14.1, "CCSD(T)": -14.9}, "spread_across_methods_in_powers_of_ten": 1.9, "in_ωB97M-V": {"set_by": "the products' parting", "ΔH_kJ_per_mol": 384, "log10_of_the_prefactor_of_exp(−ΔH/RT)_per_s": 19.7}}, "400 °C": {"log10_of_the_rate_per_s": {"ωB97M-V": -10.0, "PBE0-D3(BJ)": -8.5, "r²SCAN-D4": -8.4, "ωB97M(2)": -9.0, "CCSD(T)": -9.7}, "spread_across_methods_in_powers_of_ten": 1.6, "in_ωB97M-V": {"set_by": "the products' parting", "ΔH_kJ_per_mol": 382, "log10_of_the_prefactor_of_exp(−ΔH/RT)_per_s": 19.6}}}, "species": [{"species": "Ca(MeCp)2", "name": "bis(methylcyclopentadienyl)calcium", "formula": "C12H14Ca", "spin": "singlet", "starts_relaxed": {"by the learned potential": 32, "by DFT, until clearly higher": 5}, "in_PBE0-D3(BJ)": {"bonds_to_the_centre": [{"ligand": "MeCp", "count": 2, "binds": "by 5 of its 5 possible donor atoms", "distances_Å": {"Ca–C": [2.604, 2.605, 2.605, 2.607, 2.622]}, "sum_of_those_bonds'_orders": 0.37, "ligand's_intrinsic_charge_e": -0.95}], "angles_degrees": {"MeCp–Ca–MeCp": [161]}, "centre's_charge_e": {"intrinsic": 1.9, "Bader": 1.5}, "dipole_moment_D": 0.82, "highest_filled_level_eV": -6.01, "orbital_gap_eV": 5.32, "zero_point_energy_kJ_per_mol": 581.5, "entropy_at_298_K_J_per_mol_K": 481, "strongest_harmonic_infrared_bands_[cm⁻¹,km/mol]": [[389, 126], [769, 253], [834, 89], [1050, 49], [3037, 77]], "atoms_Å": "Ca 0.000 0.000 0.000; C 2.146 -0.517 -1.387; C 1.955 0.876 -1.511; C 1.675 1.623 -2.776; C 2.158 1.440 -0.233; C 2.483 0.404 0.672; C 2.476 -0.809 -0.044; H 2.089 -1.232 -2.197; H 1.110 2.538 -2.588; H 1.105 1.019 -3.485; H 2.604 1.915 -3.275; H 2.109 2.496 0.001; H 2.728 0.526 1.718; H 2.717 -1.785 0.354; C -2.309 -0.278 -1.174; C -2.198 1.104 -0.906; C -2.148 2.203 -1.919; C -2.227 1.261 0.497; C -2.365 -0.015 1.090; C -2.417 -0.968 0.055; H -2.346 -0.723 -2.159; H -1.656 1.882 -2.840; H -1.612 3.076 -1.542; H -3.154 2.535 -2.190; H -2.192 2.206 1.023; H -2.454 -0.218 2.149; H -2.550 -2.034 0.175"}}, {"species": "Ca(MeCp)", "name": "(methylcyclopentadienyl)calcium", "formula": "C6H7Ca", "spin": "doublet", "⟨S²⟩_in_ωB97M-V": 0.75, "starts_relaxed": {"by the learned potential": 24, "by DFT, until clearly higher": 1}, "in_PBE0-D3(BJ)": {"bonds_to_the_centre": [{"ligand": "MeCp", "count": 1, "binds": "by 5 of its 5 possible donor atoms", "distances_Å": {"Ca–C": [2.59, 2.591, 2.592, 2.592, 2.611]}, "sum_of_those_bonds'_orders": 0.41, "ligand's_intrinsic_charge_e": -0.97}], "centre's_charge_e": {"intrinsic": 0.97, "Bader": 0.77}, "centre's_intrinsic_spin_population": 0.97, "dipole_moment_D": 0.32, "highest_filled_level_eV": -3.72, "orbital_gap_eV": 2.22, "zero_point_energy_kJ_per_mol": 291.0, "entropy_at_298_K_J_per_mol_K": 350, "strongest_harmonic_infrared_bands_[cm⁻¹,km/mol]": [[347, 42], [782, 147], [843, 43], [3038, 35], [3096, 16]], "atoms_Å": "Ca 0.000 0.000 0.000; C 2.231 0.970 0.897; C 2.105 1.490 -0.409; C 3.027 1.234 -1.557; C 0.993 2.360 -0.406; C 0.447 2.388 0.897; C 1.214 1.528 1.704; H 3.001 0.286 1.228; H 2.512 1.316 -2.517; H 3.476 0.240 -1.502; H 3.847 1.958 -1.569; H 0.646 2.936 -1.253; H -0.400 2.977 1.219; H 1.065 1.342 2.758"}}, {"species": "MeCp", "name": "methylcyclopentadienyl radical", "formula": "C6H7", "smiles": "CC1=CC=C[CH]1", "spin": "doublet", "⟨S²⟩_in_ωB97M-V": 0.765}], "run_times": ["search over shapes, conformers and spins, with the learned potential OrbMol-v2, 3 runs (13 to 27 atoms): 31 to 261 s each on 4 vCPUs (AMD EPYC).", "PBE0-D3(BJ) relaxations and vibrations, in the DFT code (27 atoms): 611 s on 16 vCPUs (AMD EPYC).", "single points in four functionals, with PBE0's charges and bond orders, in the DFT code (27 atoms): 135 s on 16 vCPUs (AMD EPYC).", "PBE0-D3(BJ) relaxations and vibrations, in the DFT code (14 atoms): 166 s on 8 vCPUs (AMD EPYC).", "single points in four functionals, with PBE0's charges and bond orders, in the DFT code (14 atoms): 244 s on 8 vCPUs (AMD EPYC).", "PBE0-D3(BJ) relaxations and vibrations, in the DFT code (13 atoms): 57 s on 4 vCPUs (AMD EPYC).", "single points in four functionals, with PBE0's charges and bond orders, in the DFT code (13 atoms): 67 s on 4 vCPUs (AMD EPYC).", "CCSD(T) in a triple-zeta basis, and MP2 in a quadruple-zeta one, in the DFT code (27 atoms): 39 s on one H200.", "CCSD(T) in a triple-zeta basis, and MP2 in a quadruple-zeta one, in the DFT code, 2 runs (13 to 14 atoms): 118 to 579 s each on 16 vCPUs (AMD EPYC).", "PBE0-D3(BJ) single points of the two unrelaxed fragments, in the DFT code (14 atoms): 20 s on 8 vCPUs (AMD EPYC)."]}